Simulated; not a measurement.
{"formula": "PtIn3Ga3Ge2", "space_group": "P-62m", "property": "orbital make-up of the electronic states", "method": {"name": "r²SCAN, with Löwdin's projections of the states", "program": "our DFT code", "known_error": "In our tests on 61 crystals, our DFT code and VASP agreed within 0.05 eV on a centre and 1 point on a share nine times in ten, but another choice of orbitals often changes a share by 10 to 60% of itself, and typically moves a centre by 0.1 eV, or by 0.3 for an early metal's d and 0.7 for a metal's p."}, "notes": ["Our DFT code projects the states on free atoms' orbitals, made orthogonal by Löwdin's method, and our own script averages over energy, so counts and shares are approximate.", "A shell's centre is the mean energy of the middle 80% of its filled states, over all its element's atoms, and its marks are the means around their 10% and 90% points. Its count includes its share of the bonds, so a formally empty shell has one too.", "Energies are from the Fermi level, and states are counted down to −12 eV, or −17 for In 5s, In 5p, Ga 4s, Ga 4p, Ge 4s and Ge 4p. A shell may have gaps between its marks, so its centre is a mean and needn't be a level. Weight in a distant band can pull a mark far out, and the centre too.", "Densities of states are of both spins, and are converged to about 5%, except beside narrow peaks and in dips. Those at the Fermi level are averaged over about 0.1 eV, so beside a steep edge they take in its tail.", "The rest of the states lies in shells that aren't named, such as most elements' outer s, or in no orbital, as between the atoms. Most metals' empty p shells aren't projected on, so their neighbours' counts and shares take in part of that weight.", "These states are calculated without spin–orbit coupling, which would split In 5p and Pt 5d."], "values": {"filled_shells": {"Pt 5d": {"electrons_per_atom": 8.9, "centre_eV": -4.02, "lower_mark_eV": -5.7, "upper_mark_eV": -2.3}, "In 5s": {"electrons_per_atom": 1.2, "centre_eV": -4.51, "lower_mark_eV": -9.0, "upper_mark_eV": -0.8}, "In 5p": {"electrons_per_atom": 1.6, "centre_eV": -4.6, "lower_mark_eV": -10.2, "upper_mark_eV": -0.8}, "Ga 4s": {"electrons_per_atom": 1.2, "centre_eV": -5.87, "lower_mark_eV": -10.2, "upper_mark_eV": -1.1}, "Ga 4p": {"electrons_per_atom": 1.9, "centre_eV": -4.44, "lower_mark_eV": -9.4, "upper_mark_eV": -0.9}, "Ge 4s": {"electrons_per_atom": 1.4, "centre_eV": -8.1, "lower_mark_eV": -11.1, "upper_mark_eV": -2.9}, "Ge 4p": {"electrons_per_atom": 2.7, "centre_eV": -3.42, "lower_mark_eV": -7.6, "upper_mark_eV": -0.8}}, "states_at_the_fermi_level_per_eV_per_atom": 0.39, "mean_states_per_eV_per_atom_in_ranges_from_the_fermi_level": {"−1.5 to 0 eV": 0.37, "−0.3 to 0 eV": 0.37, "0 to 0.3 eV": 0.35, "0 to 1.5 eV": 0.36}, "shares_at_the_fermi_level_percent": {"Ge 4p": 20, "In 5p": 18, "Ga 4p": 18, "Ga 4s": 16, "In 5s": 13, "Pt 5d": 6, "Ge 4s": 5, "the rest": 4}, "states_at_the_fermi_level_per_eV_per_atom_of_its_element": {"Pt 5d": 0.22, "In 5s": 0.15, "In 5p": 0.21, "Ga 4s": 0.19, "Ga 4p": 0.21, "Ge 4s": 0.093, "Ge 4p": 0.35}}, "structure": {"cell": {"a": 7.117, "c": 4.09}, "sites": [["Pt", "1a", 0, 0, 0], ["In", "3f", 0.3917, 0, 0], ["Ga", "3g", 0.7562, 0, 0.5], ["Ge", "2d", "1/3", "2/3", 0.5]], "relaxed_in": "r²SCAN", "starting_structure": "a calculated one from the Alexandria database"}, "ground_state": {"method": "r²SCAN", "program": "our DFT code", "energy_above_hull_meV_per_atom": 123, "magnetic_order": "none"}, "notes_on_the_results": {"notes": ["Within 1.5 eV of the Fermi level the density of states, per eV and atom and averaged over about 0.1 eV, is highest (0.42) at −0.85 eV. Within 1.5 eV of the Fermi level it is lowest (0.31) at +0.30 eV."]}, "run_times": {"this_property": ["Our DFT code, r²SCAN single point with density of states (9 atoms, 324 k-points, 1,936-point k-mesh for the density of states): 22 s on 16 vCPUs (AMD EPYC)."]}}